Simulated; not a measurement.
{"pair": "Ge–Ta", "atomic_numbers": [32, 73], "series": ["Short-range repulsion between Ge and another atom", "Short-range repulsion between Ta and another atom"], "about": "The energy of two neutral atoms as they're pushed together, over that of the separate atoms in the same method. It sets how an ion scatters and slows in plasma etching, sputtering and implantation. Each value is that of the lowest electronic state found with the nuclei at rest. A real collision can be too fast to stay in that state, and can eject electrons, and in a solid the neighbours change the last few eV.", "method": "All-electron calculations in PySCF, spin-unrestricted, with scalar relativity (spin-free X2C), Gaussian nuclei, density fitting and no spin–orbit coupling. The basis is Dyall's uncontracted all-electron triple-zeta one, to which we added even-tempered diffuse functions, and d and f functions in its gaps. It has no counterpoise correction. Of the functionals, r²SCAN is the main one, and only ωB97M-V has a term for dispersion.", "search": "At each distance r²SCAN searched the spins and the numbers of filled σ, π, δ and φ orbitals, in the like double-zeta basis, with real orbitals and the symmetry C2v. It moved one electron at a time, tried the neighbouring distances' configurations and orbitals, and tried opposite spins on the two atoms. The other methods ranked up to twelve of its configurations within 2 eV of its lowest, in that basis. Its own lowest few and each of theirs were then run in the triple-zeta basis, where each method gives its lowest. They all start from r²SCAN's orbitals, so they can miss a state that it puts higher or lacks, as where Hartree–Fock would part the two spins further, or slide into another of the same symmetry. No solution's stability was tested, so one may be a saddle point, and too high. For each free atom, up to eight within 2 eV were run in every method. A d-block atom was also run from every high-spin filling of its s and d orbitals, and of their hybrids. Under about 100 eV, Hartree–Fock then made a like search of its own for the pair, and gives the lower of its two results. MP2 and CCSD(T) weren't run on that search's states.", "correlated_methods": "CCSD(T) is unrestricted MP2 in the triple-zeta basis, plus the difference between CCSD(T) and MP2 in the double-zeta one, without its highest empty orbitals. For the pair it's the lowest over the configurations that are lowest in r²SCAN, ωB97M-V or MP2. A run with an amplitude over 0.6 has broken down, and isn't counted, for the pair or for an atom. CCSD(T) also needs the same Hartree–Fock determinant in both bases. So under 100 eV it isn't given where a jump in the difference between their MP2 correlation energies suggests otherwise, as at about 0.2% of points. MP2 and CCSD(T) correlate the outer 39 of the 105 electrons, and are given only at distances where a gap still lies between those and the rest. In MP2 tests of four heavy pairs that freeze shallow shells, that raised the repulsion by up to 4% at 20 to 110 eV, and by up to 16% at a few eV.", "formulas": "ZBL, Kr–C and Molière aren't calculations of this pair. They're the general screened Coulomb formulas that simulators of sputtering and implantation use, with the last two on Firsov's screening length, as in SDTrimSP's manual (Mutzke et al., report IPP 2019-02).", "numerical_checks": "A sample of 89 pairs was searched again, about twice as widely. Atoms with open d shells are the hardest to search, and there is one such atom in 39 of those pairs, and two in 14. Of the sample's 1845 distances, the second search was over 0.05 eV lower at 5 (at worst by 0.08 eV, for Mg–La at 2.2 Å, or 4% of its energy of 2.11 eV), and the first at 4 (at worst by 0.12 eV, for Br–Zr at 2 Å, or 7.1% of its energy of -1.67 eV). At 24 test geometries of 12 pairs, a much finer grid, exact integrals on the same density, and dropping fewer nearly dependent functions each moved r²SCAN's repulsion by at most 0.004 eV, and at most 0.7%.", "lab_check": "This sort of pair hasn't been checked against measurements, which we have only for pairs of noble gases. Pairs of noble gases missed our check against 26 curves of 14 pairs, which were fitted to the scattering of fast beams between 1954 and 1974, and mostly come from one review (Leonas, Sov. Phys. Usp. 15, 266 (1973)). At the middles of those curves, from 0.4 to 78 eV, r²SCAN's closest approach is off by a mean 5.4% (the mark was 5%, the signed mean is +3.7% and the worst 13%), CCSD(T)'s by 5.4% and the ZBL formula's by 9.7%. In its changes between pairs, of a mean 0.61 Å, r²SCAN is off by 21% (the mark was a third), with the right sign in 219 of the 222 over 0.1 Å.", "doubts": ["All the methods lack spin–orbit coupling, which is strong in Ta. In rough tests of six pairs with W, Pt, Pb or Bi (smeared r²SCAN without spin, in the double-zeta basis), it raised the repulsion by 8 to 48% at 2 to 5 eV, and moved it by up to 5% near 35 eV, and by at most 0.6% over 200 eV. So the last few eV are probably too low, and the free atom's spin needn't be the real one's."], "free_atoms_in_r²SCAN": {"Ge": {"spin": 2, "highest_filled_level_eV": -4.69}, "Ta": {"spin": 3, "highest_filled_level_eV": -4.72}}, "energies_eV": [{"distance_Å": 0.35, "r²SCAN": 8112.1, "LDA": 8095.2, "PBE0": 8107.3, "ωB97M-V": 8111.8, "Hartree–Fock": 8111.1, "ZBL": 9007.5, "Kr–C": 8234.2, "Molière": 9312.8}, {"distance_Å": 0.4, "r²SCAN": 5484.0, "LDA": 5471.1, "PBE0": 5480.9, "ωB97M-V": 5484.7, "Hartree–Fock": 5483.8, "ZBL": 6214.6, "Kr–C": 5637.3, "Molière": 6667.8}, {"distance_Å": 0.45, "r²SCAN": 3843.9, "LDA": 3833.4, "PBE0": 3841.9, "ωB97M-V": 3845.2, "Hartree–Fock": 3845.1, "ZBL": 4408.7, "Kr–C": 3963.0, "Molière": 4876.2}, {"distance_Å": 0.5, "r²SCAN": 2763.1, "LDA": 2754.3, "PBE0": 2761.9, "ωB97M-V": 2764.9, "Hartree–Fock": 2765.9, "ZBL": 3198.9, "Kr–C": 2847.7, "Molière": 3622.0}, {"distance_Å": 0.6, "r²SCAN": 1466.9, "LDA": 1460.3, "PBE0": 1466.7, "ωB97M-V": 1468.8, "Hartree–Fock": 1471.5, "ZBL": 1774.9, "Kr–C": 1549.6, "Molière": 2065.6}, {"distance_Å": 0.7, "r²SCAN": 801.8, "LDA": 797.1, "PBE0": 802.0, "ωB97M-V": 803.4, "Hartree–Fock": 805.1, "ZBL": 1038.1, "Kr–C": 889.2, "Molière": 1214.7}, {"distance_Å": 0.8, "r²SCAN": 464.2, "LDA": 460.5, "PBE0": 464.6, "ωB97M-V": 465.7, "Hartree–Fock": 467.7, "ZBL": 631.4, "Kr–C": 530.2, "Molière": 729.9}, {"distance_Å": 0.9, "r²SCAN": 281.9, "LDA": 278.6, "PBE0": 282.3, "ωB97M-V": 283.2, "Hartree–Fock": 286.1, "ZBL": 396.1, "Kr–C": 325.1, "Molière": 445.6}, {"distance_Å": 1.0, "r²SCAN": 175.5, "LDA": 172.7, "PBE0": 176.1, "ωB97M-V": 177.1, "Hartree–Fock": 180.0, "MP2": 174.6, "CCSD(T)": 176.2, "ZBL": 255.0, "Kr–C": 203.5, "Molière": 275.5}, {"distance_Å": 1.1, "r²SCAN": 110.2, "LDA": 107.7, "PBE0": 110.9, "ωB97M-V": 111.8, "Hartree–Fock": 114.9, "MP2": 109.5, "CCSD(T)": 111.1, "ZBL": 167.9, "Kr–C": 129.3, "Molière": 172.0}, {"distance_Å": 1.2, "r²SCAN": 69.61, "LDA": 67.44, "PBE0": 70.26, "ωB97M-V": 71.06, "Hartree–Fock": 74.2, "MP2": 69.09, "CCSD(T)": 70.58, "ZBL": 112.8, "Kr–C": 83.19, "Molière": 108.3}, {"distance_Å": 1.3, "r²SCAN": 44.1, "LDA": 42.21, "PBE0": 44.74, "ωB97M-V": 45.47, "Hartree–Fock": 48.52, "MP2": 43.71, "CCSD(T)": 45.08, "ZBL": 77.22, "Kr–C": 54.01, "Molière": 68.69}, {"distance_Å": 1.4, "r²SCAN": 27.92, "LDA": 26.24, "PBE0": 28.52, "ωB97M-V": 29.21, "Hartree–Fock": 32.15, "MP2": 27.63, "CCSD(T)": 28.87, "ZBL": 53.74, "Kr–C": 35.32, "Molière": 43.82}, {"distance_Å": 1.5, "r²SCAN": 17.26, "LDA": 15.91, "PBE0": 17.86, "ωB97M-V": 18.48, "Hartree–Fock": 21.01, "MP2": 17.16, "CCSD(T)": 18.2, "ZBL": 37.97, "Kr–C": 23.24, "Molière": 28.09}, {"distance_Å": 1.6, "r²SCAN": 9.881, "LDA": 8.524, "PBE0": 10.44, "ωB97M-V": 11.02, "Hartree–Fock": 13.5, "MP2": 9.686, "CCSD(T)": 10.59, "ZBL": 27.2, "Kr–C": 15.37, "Molière": 18.09}, {"distance_Å": 1.8, "r²SCAN": 1.806, "LDA": 0.352, "PBE0": 2.283, "ωB97M-V": 2.617, "Hartree–Fock": 5.155, "MP2": 1.449, "CCSD(T)": 2.136, "ZBL": 14.46, "Kr–C": 6.803, "Molière": 7.589}, {"distance_Å": 2.0, "r²SCAN": -1.469, "LDA": -3.011, "PBE0": -1.238, "ωB97M-V": -0.849, "Hartree–Fock": 1.484, "MP2": -1.873, "CCSD(T)": -1.444, "ZBL": 7.999, "Kr–C": 3.052, "Molière": 3.223}, {"distance_Å": 2.2, "r²SCAN": -2.726, "LDA": -4.058, "PBE0": -2.395, "ωB97M-V": -1.903, "Hartree–Fock": -0.211, "MP2": -2.997, "CCSD(T)": -2.653, "ZBL": 4.558, "Kr–C": 1.383, "Molière": 1.383}], "closest_approach": {"about": "The turning point of a head-on collision with that energy in the centre-of-mass frame, by interpolating each method's energies.", "values": [{"energy_eV": 1, "distance_Å": {"r²SCAN": 1.835, "LDA": 1.775, "PBE0": 1.854, "ωB97M-V": 1.869, "Hartree–Fock": 2.037, "MP2": 1.819, "CCSD(T)": 1.846, "ZBL": 2.778, "Kr–C": 2.283, "Molière": 2.277}, "formulas'_errors_in_%_of_r²SCAN's_distance": {"ZBL": 51.4, "Kr–C": 24.4, "Molière": 24.1}, "of_the_methods_but_Hartree–Fock": {"spread_in_%_of_r²SCAN's_distance": 5.1, "against_ZBL": "all stop the atoms closer together"}}, {"energy_eV": 3, "distance_Å": {"r²SCAN": 1.756, "LDA": 1.714, "PBE0": 1.774, "ωB97M-V": 1.786, "Hartree–Fock": 1.901, "MP2": 1.745, "CCSD(T)": 1.769, "ZBL": 2.354, "Kr–C": 2.004, "Molière": 2.017}, "formulas'_errors_in_%_of_r²SCAN's_distance": {"ZBL": 34.1, "Kr–C": 14.1, "Molière": 14.9}, "of_the_methods_but_Hartree–Fock": {"spread_in_%_of_r²SCAN's_distance": 4.1, "against_ZBL": "all stop the atoms closer together"}}, {"energy_eV": 10, "distance_Å": {"r²SCAN": 1.598, "LDA": 1.577, "PBE0": 1.607, "ωB97M-V": 1.617, "Hartree–Fock": 1.665, "MP2": 1.595, "CCSD(T)": 1.61, "ZBL": 1.923, "Kr–C": 1.705, "Molière": 1.736}, "formulas'_errors_in_%_of_r²SCAN's_distance": {"ZBL": 20.4, "Kr–C": 6.7, "Molière": 8.6}, "of_the_methods_but_Hartree–Fock": {"spread_in_%_of_r²SCAN's_distance": 2.5, "against_ZBL": "all stop the atoms closer together"}}, {"energy_eV": 30, "distance_Å": {"r²SCAN": 1.385, "LDA": 1.372, "PBE0": 1.389, "ωB97M-V": 1.394, "Hartree–Fock": 1.417, "MP2": 1.382, "CCSD(T)": 1.391, "ZBL": 1.57, "Kr–C": 1.439, "Molière": 1.485}, "formulas'_errors_in_%_of_r²SCAN's_distance": {"ZBL": 13.4, "Kr–C": 3.9, "Molière": 7.3}, "of_the_methods_but_Hartree–Fock": {"spread_in_%_of_r²SCAN's_distance": 1.6, "against_ZBL": "all stop the atoms closer together"}}, {"energy_eV": 100, "distance_Å": {"r²SCAN": 1.121, "LDA": 1.116, "PBE0": 1.123, "ωB97M-V": 1.124, "Hartree–Fock": 1.131, "MP2": 1.12, "CCSD(T)": 1.123, "ZBL": 1.231, "Kr–C": 1.158, "Molière": 1.217}, "formulas'_errors_in_%_of_r²SCAN's_distance": {"ZBL": 9.8, "Kr–C": 3.3, "Molière": 8.6}, "of_the_methods_but_Hartree–Fock": {"spread_in_%_of_r²SCAN's_distance": 0.8, "against_ZBL": "all stop the atoms closer together"}}, {"energy_eV": 300, "distance_Å": {"r²SCAN": 0.887, "LDA": 0.885, "PBE0": 0.887, "ωB97M-V": 0.888, "Hartree–Fock": 0.89, "ZBL": 0.962, "Kr–C": 0.917, "Molière": 0.982}, "formulas'_errors_in_%_of_r²SCAN's_distance": {"ZBL": 8.5, "Kr–C": 3.3, "Molière": 10.7}, "of_the_methods_but_Hartree–Fock": {"spread_in_%_of_r²SCAN's_distance": 0.4, "against_ZBL": "all stop the atoms closer together"}}, {"energy_eV": 1000, "distance_Å": {"r²SCAN": 0.662, "LDA": 0.662, "PBE0": 0.662, "ωB97M-V": 0.663, "Hartree–Fock": 0.663, "ZBL": 0.707, "Kr–C": 0.678, "Molière": 0.738}, "formulas'_errors_in_%_of_r²SCAN's_distance": {"ZBL": 6.8, "Kr–C": 2.4, "Molière": 11.4}, "of_the_methods_but_Hartree–Fock": {"spread_in_%_of_r²SCAN's_distance": 0.2, "against_ZBL": "all stop the atoms closer together"}}, {"energy_eV": 3000, "distance_Å": {"r²SCAN": 0.4874, "LDA": 0.487, "PBE0": 0.4873, "ωB97M-V": 0.4875, "Hartree–Fock": 0.4875, "ZBL": 0.51, "Kr–C": 0.4919, "Molière": 0.533}, "formulas'_errors_in_%_of_r²SCAN's_distance": {"ZBL": 4.7, "Kr–C": 0.9, "Molière": 9.3}, "of_the_methods_but_Hartree–Fock": {"spread_in_%_of_r²SCAN's_distance": 0.1, "against_ZBL": "all stop the atoms closer together"}}]}, "momentum_transfer_cross_section": {"about": "The classical scattering integral of 1 − cos θ over the impact area, at that energy in the centre-of-mass frame, by our own quadrature. A calculated curve counts only where it's positive, so the pair's attraction is left out. The nuclear stopping is the energy that the moving atom loses to one at rest, integrated over the impact area, and so is that area times half its loss in a head-on collision. It's for the elements' mean masses, and leaves out electronic stopping.", "values": [{"energy_eV": 100, "area_Å²": {"r²SCAN": 4.54, "LDA": 4.5, "PBE0": 4.56, "ωB97M-V": 4.58, "Hartree–Fock": 4.64, "MP2": 4.53, "CCSD(T)": 4.57, "ZBL": 5.5, "Kr–C": 4.8, "Molière": 5.24}, "formulas'_errors_in_%_of_r²SCAN's_area": {"ZBL": 21.1, "Kr–C": 5.7, "Molière": 15.3}, "nuclear_stopping": {"Ge on Ta": {"energy_in_the_laboratory_eV": 140, "eV_Å²": {"r²SCAN": 260.0, "ZBL": 315.0}}, "Ta on Ge": {"energy_in_the_laboratory_eV": 349, "eV_Å²": {"r²SCAN": 648.0, "ZBL": 785.0}}}}, {"energy_eV": 300, "area_Å²": {"r²SCAN": 2.92, "LDA": 2.9, "PBE0": 2.92, "ωB97M-V": 2.93, "Hartree–Fock": 2.94, "ZBL": 3.43, "Kr–C": 3.1, "Molière": 3.5}, "formulas'_errors_in_%_of_r²SCAN's_area": {"ZBL": 17.5, "Kr–C": 6.1, "Molière": 20.0}, "nuclear_stopping": {"Ge on Ta": {"energy_in_the_laboratory_eV": 420, "eV_Å²": {"r²SCAN": 502.0, "ZBL": 589.0}}, "Ta on Ge": {"energy_in_the_laboratory_eV": 1047, "eV_Å²": {"r²SCAN": 1250.0, "ZBL": 1470.0}}}}, {"energy_eV": 1000, "area_Å²": {"r²SCAN": 1.66, "LDA": 1.65, "PBE0": 1.66, "ωB97M-V": 1.66, "Hartree–Fock": 1.66, "ZBL": 1.91, "Kr–C": 1.76, "Molière": 2.06}, "formulas'_errors_in_%_of_r²SCAN's_area": {"ZBL": 15.5, "Kr–C": 6.0, "Molière": 24.4}, "nuclear_stopping": {"Ge on Ta": {"energy_in_the_laboratory_eV": 1401, "eV_Å²": {"r²SCAN": 949.0, "ZBL": 1100.0}}, "Ta on Ge": {"energy_in_the_laboratory_eV": 3491, "eV_Å²": {"r²SCAN": 2360.0, "ZBL": 2730.0}}}}, {"energy_eV": 3000, "area_Å²": {"r²SCAN": 0.933, "LDA": 0.931, "PBE0": 0.933, "ωB97M-V": 0.933, "Hartree–Fock": 0.933, "ZBL": 1.04, "Kr–C": 0.959, "Molière": 1.14}, "formulas'_errors_in_%_of_r²SCAN's_area": {"ZBL": 11.1, "Kr–C": 2.8, "Molière": 21.9}, "nuclear_stopping": {"Ge on Ta": {"energy_in_the_laboratory_eV": 4204, "eV_Å²": {"r²SCAN": 1600.0, "ZBL": 1780.0}}, "Ta on Ge": {"energy_in_the_laboratory_eV": 10474, "eV_Å²": {"r²SCAN": 3990.0, "ZBL": 4440.0}}}}]}, "electronic_states": {"about": "In r²SCAN. The screening is the energy as a share of the bare nuclei's repulsion. The spin is the excess of electrons with one spin over those with the other, or 2S. Where S² is well over S(S + 1), the determinant mixes several spin states, and its spin needn't be the true ground state's. Other methods' spins are given where their lowest configuration's differs. A dipole is positive if the second atom's end is. The next configuration's energy is over the lowest's, and is given only where one that was run lies within 1 eV. It has to differ in its numbers of σ, π, δ or φ electrons, or of doubly filled orbitals.", "values": [{"distance_Å": 0.35, "screening": 0.0844, "electrons": "37 σ, 44 π, 20 δ, 4 φ", "spin": 1, "S²": 0.76, "highest_filled_level_eV": -5.68, "dipole_D": -1.09, "starts_tried": 5}, {"distance_Å": 0.4, "screening": 0.0652, "electrons": "37 σ, 44 π, 20 δ, 4 φ", "spin": 1, "S²": 0.76, "highest_filled_level_eV": -4.96, "dipole_D": 0.14, "starts_tried": 5}, {"distance_Å": 0.45, "screening": 0.0514, "electrons": "37 σ, 44 π, 20 δ, 4 φ", "spin": 1, "S²": 0.75, "highest_filled_level_eV": -4.8, "dipole_D": 1.1, "starts_tried": 6}, {"distance_Å": 0.5, "screening": 0.0411, "electrons": "37 σ, 44 π, 20 δ, 4 φ", "spin": 1, "S²": 0.76, "highest_filled_level_eV": -4.91, "dipole_D": 2.24, "starts_tried": 7}, {"distance_Å": 0.6, "screening": 0.0262, "electrons": "38 σ, 43 π, 20 δ, 4 φ", "spin": 1, "S²": 0.76, "highest_filled_level_eV": -4.83, "dipole_D": 5.52, "next_configuration_eV": 0.35, "starts_tried": 14}, {"distance_Å": 0.7, "screening": 0.0167, "electrons": "38 σ, 44 π, 19 δ, 4 φ", "spin": 1, "S²": 0.75, "highest_filled_level_eV": -5.17, "dipole_D": 4.9, "next_configuration_eV": 0.0, "starts_tried": 19}, {"distance_Å": 0.8, "screening": 0.011, "electrons": "38 σ, 44 π, 19 δ, 4 φ", "spin": 1, "S²": 0.75, "highest_filled_level_eV": -4.78, "dipole_D": 4.51, "starts_tried": 15}, {"distance_Å": 0.9, "screening": 0.00754, "electrons": "38 σ, 44 π, 19 δ, 4 φ", "spin": 1, "S²": 0.75, "highest_filled_level_eV": -4.04, "dipole_D": 4.29, "next_configuration_eV": 0.5, "starts_tried": 14}, {"distance_Å": 1.0, "screening": 0.00522, "electrons": "39 σ, 44 π, 18 δ, 4 φ", "spin": 3, "S²": 3.76, "highest_filled_level_eV": -4.6, "dipole_D": 1.82, "spin_in_other_methods": {"ωB97M-V": 1}, "next_configuration_eV": 0.32, "starts_tried": 17}, {"distance_Å": 1.1, "screening": 0.0036, "electrons": "39 σ, 44 π, 18 δ, 4 φ", "spin": 3, "S²": 3.76, "highest_filled_level_eV": -4.69, "dipole_D": 2.0, "starts_tried": 16}, {"distance_Å": 1.2, "screening": 0.00248, "electrons": "39 σ, 44 π, 18 δ, 4 φ", "spin": 3, "S²": 3.76, "highest_filled_level_eV": -4.77, "dipole_D": 2.12, "starts_tried": 31}, {"distance_Å": 1.3, "screening": 0.0017, "electrons": "39 σ, 44 π, 18 δ, 4 φ", "spin": 3, "S²": 3.76, "highest_filled_level_eV": -4.3, "dipole_D": 2.11, "next_configuration_eV": 0.92, "starts_tried": 28}, {"distance_Å": 1.4, "screening": 0.00116, "electrons": "39 σ, 44 π, 18 δ, 4 φ", "spin": 3, "S²": 3.76, "highest_filled_level_eV": -3.88, "dipole_D": 1.96, "next_configuration_eV": 0.37, "starts_tried": 33}, {"distance_Å": 1.5, "screening": 0.00077, "electrons": "40 σ, 44 π, 17 δ, 4 φ", "spin": 3, "S²": 3.76, "highest_filled_level_eV": -4.14, "dipole_D": 0.86, "next_configuration_eV": 0.28, "starts_tried": 37}, {"distance_Å": 1.6, "screening": 0.00047, "electrons": "40 σ, 44 π, 17 δ, 4 φ", "spin": 3, "S²": 3.77, "highest_filled_level_eV": -4.51, "dipole_D": 1.44, "spin_in_other_methods": {"LDA": 1, "ωB97M-V": 1, "MP2": 1, "CCSD(T)": 1}, "next_configuration_eV": 0.79, "starts_tried": 36}, {"distance_Å": 1.8, "screening": 9.67e-05, "electrons": "40 σ, 44 π, 17 δ, 4 φ", "spin": 3, "S²": 3.78, "highest_filled_level_eV": -4.44, "dipole_D": 2.33, "spin_in_other_methods": {"LDA": 1, "ωB97M-V": 1, "MP2": 1, "CCSD(T)": 1}, "next_configuration_eV": 0.45, "starts_tried": 38}, {"distance_Å": 2.0, "screening": -8.74e-05, "electrons": "40 σ, 44 π, 17 δ, 4 φ", "spin": 3, "S²": 3.82, "highest_filled_level_eV": -4.49, "dipole_D": 2.94, "spin_in_other_methods": {"LDA": 1, "PBE0": 1, "ωB97M-V": 1, "MP2": 1, "CCSD(T)": 1}, "next_configuration_eV": 0.15, "starts_tried": 44}, {"distance_Å": 2.2, "screening": -0.000178, "electrons": "41 σ, 43 π, 17 δ, 4 φ", "spin": 3, "S²": 3.81, "highest_filled_level_eV": -4.82, "dipole_D": 2.5, "spin_in_other_methods": {"LDA": 1, "ωB97M-V": 1, "Hartree–Fock": 5, "MP2": 1, "CCSD(T)": 1}, "next_configuration_eV": 0.09, "starts_tried": 35}]}, "convergence_with_the_basis": [{"distance_Å": 0.5, "r²SCAN_eV": {"double_zeta": 2794.6, "triple_zeta": 2763.1, "quadruple_zeta": 2757.4}, "triple_over_quadruple_in_%": 0.2}, {"distance_Å": 0.9, "r²SCAN_eV": {"double_zeta": 285.4, "triple_zeta": 281.9, "quadruple_zeta": 280.4}, "triple_over_quadruple_in_%": 0.5}, {"distance_Å": 1.4, "r²SCAN_eV": {"double_zeta": 28.09, "triple_zeta": 27.92, "quadruple_zeta": 27.64}, "triple_over_quadruple_in_%": 1.0}, {"distance_Å": 1.8, "r²SCAN_eV": {"double_zeta": 1.853, "triple_zeta": 1.806, "quadruple_zeta": 1.769}, "triple_over_quadruple_in_%": 2.1}], "against_VASP": {"about": "How close VASP's PAW files can come. These are other runs than those above: r²SCAN without spin and with Fermi smearing of 0.3 eV, for the pair and its atoms, so that both codes treat spin and occupations alike. The values are free energies. VASP had its PBE-made files, a cubic box of 11 Å and the stated cutoff. Its error is against PySCF with all electrons, and includes those of its frozen cores, its overlapping spheres, its cutoff and its box, and that of PySCF's basis. The box's reached 3.5% in tests with Cs, at 3 eV. VASP's error is given as a percentage only where the all-electron repulsion is over 3 eV. A null is a run that didn't converge or finish, as VASP's may not where its spheres overlap far.", "values": [{"distance_Å": 1.0, "all_electrons_eV": 174.6, "VASP_eV": {"Ge and Ta at 400 eV": 64.95, "Ge_d and Ta_pv at 400 eV": 183.0, "Ge_sv_GW and Ta_sv_GW at 900 eV": 218.2}, "error_in_%": {"Ge and Ta at 400 eV": -62.8, "Ge_d and Ta_pv at 400 eV": 4.8, "Ge_sv_GW and Ta_sv_GW at 900 eV": 25.0}}, {"distance_Å": 1.1, "all_electrons_eV": 109.8, "VASP_eV": {"Ge and Ta at 400 eV": 48.69, "Ge_d and Ta_pv at 400 eV": 116.5, "Ge_sv_GW and Ta_sv_GW at 900 eV": 128.6}, "error_in_%": {"Ge and Ta at 400 eV": -55.7, "Ge_d and Ta_pv at 400 eV": 6.1, "Ge_sv_GW and Ta_sv_GW at 900 eV": 17.1}}, {"distance_Å": 1.2, "all_electrons_eV": 69.39, "VASP_eV": {"Ge and Ta at 400 eV": 35.91, "Ge_d and Ta_pv at 400 eV": 73.27, "Ge_sv_GW and Ta_sv_GW at 900 eV": 76.24}, "error_in_%": {"Ge and Ta at 400 eV": -48.3, "Ge_d and Ta_pv at 400 eV": 5.6, "Ge_sv_GW and Ta_sv_GW at 900 eV": 9.9}}, {"distance_Å": 1.3, "all_electrons_eV": 43.82, "VASP_eV": {"Ge and Ta at 400 eV": 25.97, "Ge_d and Ta_pv at 400 eV": 45.37, "Ge_sv_GW and Ta_sv_GW at 900 eV": 45.83}, "error_in_%": {"Ge and Ta at 400 eV": -40.7, "Ge_d and Ta_pv at 400 eV": 3.5, "Ge_sv_GW and Ta_sv_GW at 900 eV": 4.6}}, {"distance_Å": 1.4, "all_electrons_eV": 27.4, "VASP_eV": {"Ge and Ta at 400 eV": 18.24, "Ge_d and Ta_pv at 400 eV": 27.63, "Ge_sv_GW and Ta_sv_GW at 900 eV": 27.82}, "error_in_%": {"Ge and Ta at 400 eV": -33.4, "Ge_d and Ta_pv at 400 eV": 0.8, "Ge_sv_GW and Ta_sv_GW at 900 eV": 1.5}}, {"distance_Å": 1.5, "all_electrons_eV": 16.62, "VASP_eV": {"Ge and Ta at 400 eV": 12.12, "Ge_d and Ta_pv at 400 eV": 16.37, "Ge_sv_GW and Ta_sv_GW at 900 eV": 16.68}, "error_in_%": {"Ge and Ta at 400 eV": -27.0, "Ge_d and Ta_pv at 400 eV": -1.5, "Ge_sv_GW and Ta_sv_GW at 900 eV": 0.4}}, {"distance_Å": 1.6, "all_electrons_eV": 9.33, "VASP_eV": {"Ge and Ta at 400 eV": 7.237, "Ge_d and Ta_pv at 400 eV": 9.076, "Ge_sv_GW and Ta_sv_GW at 900 eV": 9.363}, "error_in_%": {"Ge and Ta at 400 eV": -22.4, "Ge_d and Ta_pv at 400 eV": -2.7, "Ge_sv_GW and Ta_sv_GW at 900 eV": 0.4}}, {"distance_Å": 1.8, "all_electrons_eV": 1.044, "VASP_eV": {"Ge and Ta at 400 eV": 0.584, "Ge_d and Ta_pv at 400 eV": 1.011, "Ge_sv_GW and Ta_sv_GW at 900 eV": 1.081}}, {"distance_Å": 2.0, "all_electrons_eV": -2.512, "VASP_eV": {"Ge and Ta at 400 eV": -2.644, "Ge_d and Ta_pv at 400 eV": -2.487, "Ge_sv_GW and Ta_sv_GW at 900 eV": -2.486}}, {"distance_Å": 2.2, "all_electrons_eV": -3.744, "VASP_eV": {"Ge and Ta at 400 eV": -3.779, "Ge_d and Ta_pv at 400 eV": -3.717, "Ge_sv_GW and Ta_sv_GW at 900 eV": -3.724}}, {"distance_Å": 2.4, "all_electrons_eV": -3.873, "VASP_eV": {"Ge and Ta at 400 eV": -3.869, "Ge_d and Ta_pv at 400 eV": -3.846, "Ge_sv_GW and Ta_sv_GW at 900 eV": -3.857}}]}, "run_times": ["a free atom's levels in PySCF, in r²SCAN and then Hartree–Fock, to choose its frozen core, 2 runs (1 atoms): 3 to 37 s each on 16 vCPUs (AMD EPYC).", "all-electron runs of a free atom in PySCF: a search of its configurations in r²SCAN, and then LDA, PBE0, ωB97M-V, Hartree–Fock, MP2 and CCSD(T), 2 runs (1 atoms): 18 to 388 s each on 16 vCPUs (AMD EPYC, Intel Xeon).", "all-electron runs of the pair at each distance in PySCF: a search of its configurations in r²SCAN, and then LDA, PBE0, ωB97M-V, Hartree–Fock, MP2 and CCSD(T) (2 atoms): 9,708 s on 32 vCPUs (AMD EPYC).", "a search of the pair's configurations, in all-electron Hartree–Fock in PySCF (2 atoms): 5,012 s on 32 vCPUs (AMD EPYC).", "all-electron runs of a free atom in PySCF, from each high-spin filling of its s and d orbitals: r²SCAN, LDA, PBE0, ωB97M-V, Hartree–Fock, MP2 and CCSD(T) (1 atoms): 281 s on 16 vCPUs (Intel Xeon).", "all-electron r²SCAN single points without spin in PySCF, of the pair and its atoms (2 atoms): 246 s on 16 vCPUs (AMD EPYC)."]}